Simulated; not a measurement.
{"formula": "Tl2H2Te", "space_group": "R-3m", "property": "refractive index and optical absorption", "method": {"name": "r²SCAN with spin–orbit coupling, by independent particles, with the shift that would give HSE06's gap without the coupling, and without excitons, local fields or phonons", "program": "dft", "known_error": "In our tests it missed 15 measured gaps of compounds of Tl, Pb or Bi by 0.4 eV on average, mostly too low, and eight refractive indices were 4% too high."}, "notes": ["Each transition is smeared by 0.1 eV, which limits how well an onset is placed.", "The remaining notes are on the crystal's structure and ground state.", "With spin–orbit coupling a gap in r²SCAN+rVV10 is usually too narrow, so it needn't be nearer the real one than the gap without."], "caution": "The crystal's structure or ground state is in some doubt; see the notes after the results.", "values": {"refractive_index_at_long_wavelengths": 3.45, "electronic_permittivity": 11.9, "refractive_index_at_589_nm": 3.74, "refractive_index_at_589_nm_by_polarisation": {"across c": 3.87, "along c": 3.52}, "birefringence_at_long_wavelengths": 0.027, "birefringence_at_589_nm": 0.362, "abbe_number": null, "onset_of_direct_absorption_at_1_per_μm_eV": 1.19, "onset_above_band_gap_eV": 0.99, "onset_of_direct_absorption_at_10_per_μm_eV": 1.58, "direct_absorption_at_589_nm_per_μm": 32, "efficiency_of_an_ideal_solar_cell_0.5_μm_thick_by_direct_absorption_percent": 0.8}, "structure": {"cell": {"a": 4.964, "c": 16.923}, "sites": [["Tl", "6c", 0, 0, 0.2384], ["H", "6c", 0, 0, 0.4778], ["Te", "3a", 0, 0, 0]], "relaxed_in": "r²SCAN+rVV10", "starting_structure": "a calculated one from the Alexandria database"}, "ground_state": {"method": "r²SCAN+rVV10", "program": "dft", "energy_above_hull_meV_per_atom": 50, "magnetic_order": "none"}, "notes_on_the_results": {"notes": ["Every transition is moved up by 0.17 eV, which without the coupling would make the least direct gap 1.47 eV, as in HSE06. The coupling narrows r²SCAN's least direct gap by 0.44 eV, to 0.85 eV, which the shift makes 1.02 eV. It narrows r²SCAN's band gap by 0.39 eV, and the same change turns the 0.60 eV in HSE06 into 0.21 eV.", "Some polarisation reaches 1 per μm at 1.16 eV, and at 1.42 eV all of them do, a spread of 0.26 eV. By axis, it is first reached at 1.16 eV across c and 1.42 eV along c.", "Up to 8 eV, the mean ε₂, smoothed by 0.1 eV, has a peak of 19 at 3.1 eV.", "Light of 589 nm lies above the direct gap, so the index there is the real part of a complex one, which we haven't tested and which can change fast with the wavelength. The mean index doesn't rise from 656 nm to 486, where it is 4.19 and 3.88, so it has no Abbe number.", "Sunlight (AM1.5G) offers 69.0 mA/cm² above the band gap of 0.21 eV, of which a film 500 nm thick on a mirror, with no reflection at its front, absorbs 41.1 by direct transitions. With only the radiative loss of a perfect absorber with that gap, a film's efficiency would be 0.8%. With so indirect a gap a real film also absorbs with a phonon's help, as silicon does, and could be far more efficient.", "Without the coupling, by the same functional and shift, absorption would reach 1 per μm at 1.64 eV, which is 1.04 eV above its band gap of 0.60 eV; at 589 nm the absorption would be 14 per μm and the index 3.85; a film's efficiency would be 7.2%.", "The remaining notes are on the crystal's structure and ground state.", "The crystal's relaxation began in space group C2/m with 5 atoms in the primitive cell, and ended within 0.03 Å of the higher symmetry of space group R-3m.", "In r²SCAN+rVV10, a gap as narrow as this crystal's is often half the real one, or less."]}, "run_times": {"this_property": ["r²SCAN single point, 2 runs (5 atoms): 5 s (72 k-points) and 10 s (320 k-points) on 4 vCPUs (Intel Xeon).", "r²SCAN single point with band energies, 2 runs (5 atoms, 192 k-points): 7 s (bands at 10 k-points) and 15 s (bands at 299 k-points) on 4 vCPUs (Intel Xeon).", "HSE06 single point with band energies (5 atoms, 144 k-points, bands at 6 k-points): 17 s on 16 vCPUs (Intel Xeon).", "r²SCAN+SOC single point with band energies (5 atoms, 144 k-points, with a search for the band edges over many further k-points): 5 s on 16 vCPUs (Intel Xeon).", "r²SCAN+SOC ground state and band symmetries (5 atoms, 6×6×6 k-mesh): 9 s on 16 vCPUs (Intel Xeon).", "r²SCAN+SOC single point with independent-particle optics (5 atoms, 245 k-points, 6,615-point k-mesh for the optics, 90 bands): 3.5 min on 16 vCPUs (Intel Xeon).", "r²SCAN single point with independent-particle optics (5 atoms, 245 k-points, 6,615-point k-mesh for the optics, 45 bands): 28 s on 16 vCPUs (Intel Xeon).", "r²SCAN single point with independent-particle optics (5 atoms, 288 k-points, 45 bands, k·p interpolation between the k-points): 66 s on 4 vCPUs (Intel Xeon).", "Together these used 78 vCPU-minutes."]}}